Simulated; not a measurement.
{"material": "amorphous InTaO₄ on Si", "family": "amorphous insulators on silicon, germanium and other cubic channels", "design": {"channel": "Si", "host": "In", "guest": "Ta", "share": 0.5, "nitrogen": 0}, "what": "one periodic stack of amorphous InTaO₄ and Si(001), with two interfaces", "formula": "In19Ta19O92Si88", "method": "A stack is periodic, with two abrupt interfaces on Si(001), and has no native oxide, interlayer, hydrogen or fixed charge. The insulator has just enough extra anions to take the electrons of the faces' cut bonds. The insulator was melted and quenched between the faces by the learned potential PET-MAD, with every mass set to 25 u, under restraints that keep the channel whole, its back bonds free of anions, the anions apart and the film unpolarised. Then r²SCAN relaxed it for up to about eight steps at one k-point, with the channel's inner planes held, and lined up the two sides by the potentials at their atoms. The insulator's edges are medians over 6 cells of the glass alone, which PET-MAD quenched and r²SCAN relaxed. They are from PBE0 with 1/ε∞ of exact exchange, in one snapshot of PET-MAD's zero-point and 300 K vibrations. The channel's edges are HSE06's at r²SCAN's lattice, with the valence edge raised as spin–orbit coupling raises r²SCAN's. The code is our DFT code, but for the channel's lattice and spin–orbit shift and the glass's ε∞, which are VASP's.", "check_against_measurements": {"summary": "This method failed its check, against internal photoemission from one group on 12 channels and photoemission from seven groups on silicon. Between channels, a change in the insulator's conduction edge over the channel's valence edge was 0.68 eV off (root mean square), where 0.5 was allowed and predicting no change gives 0.70. A change of insulator was 0.69 eV off for electrons, against 0.64, and 0.87 for holes, against 0.92. Without silica, both were about twice as far off as predicting no change. Against internal photoemission, the conduction edges of insulators other than silica lay 0.5 eV too low on silicon, on average, and 0.5 eV too high on germanium. Barriers for holes were 0.7 eV too high on average, and Al₂O₃'s and HfO₂'s on silicon 0.9 to 2.3 eV too high. Nine of the alloy channels weren't compared, SiGe among them. The channel's gap, which the barrier for electrons subtracts, is unchecked, as are the density, the permittivity and the bonds.", "properties": {}}, "caveats": ["The potential feels no long-range field, and it sets where the ions near the interface end up, and so the interface's dipole. Melting eight pairs again in r²SCAN moved their mean barriers by up to 0.7 eV, and the standard errors leave that out.", "A stack has a gap if r²SCAN gives it over 0.3 eV at its one k-point. The others are averaged in, and the mean is unsound if they are the majority.", "By our own rule, a cell is partly crystallised if its cations' strongest Bragg peak is over half a perfect crystal's. Glassy ones have 0.15 to 0.4 of it, and some lie between.", "The hybrid's gaps of these glasses can miss those of real films by about 2 eV either way. Silica's is 9.9 eV against a measured 8.9 (Afanas'ev and Stesmans, 2000)."], "against_photoemission": "This very pair wasn't compared. In the check's Ta₂O₅ on Si, the barrier for holes is 0.53 eV above one group's measured value. This design may miss by another amount.", "this_stack": {"electron_barrier_ev": 0.614, "hole_barrier_ev": 2.984, "r2scan_gap_at_one_k_point_ev": 0.688}, "mean_of_all_stacks": {"electron_barrier_ev": 0.303, "hole_barrier_ev": 3.295, "percent_with_a_gap": 60.0}, "partly_crystallised": false, "strongest_bragg_peak_of_the_cations": 0.348, "mean_atom_of_the_channel_faces": {"bonds_to_insulator_anions": 2.062, "bonds_to_insulator_cations": 0.062, "bonds_along_the_face": 0.0, "share_with_under_four_bonds": 0.0}, "largest_force_left_ev_angstrom": 0.591, "quench_ps": 14.1, "structure_from_learned_potential": {"lattice_angstrom": [[10.88, 0.0, 0.0], [0.0, 10.88, 0.0], [0.0, 0.0, 32.281]], "sites_fractional": [["Si", 0.9673, 0.977, 0.4224], ["Si", 0.2747, 0.2438, 0.4244], ["Si", 0.0244, 0.5231, 0.4237], ["Si", 0.2177, 0.7427, 0.4241], ["Si", 0.5893, 0.0115, 0.4431], ["Si", 0.7238, 0.2442, 0.4178], ["Si", 0.4574, 0.4739, 0.4247], ["Si", 0.7686, 0.7617, 0.4211], ["Si", 0.1284, 0.3661, 0.3836], ["Si", 0.3763, 0.1221, 0.3759], ["Si", 0.1175, 0.8795, 0.379], ["Si", 0.3639, 0.6283, 0.3828], ["Si", 0.6133, 0.3859, 0.3793], ["Si", 0.8661, 0.1242, 0.3797], ["Si", 0.6241, 0.8829, 0.3824], ["Si", 0.8771, 0.621, 0.3792], ["Si", 0.999, 0.2491, 0.3393], ["Si", 0.2485, 0.9984, 0.3369], ["Si", 0.998, 0.7493, 0.3367], ["Si", 0.2468, 0.4977, 0.3387], ["Si", 0.5003, 0.2505, 0.3366], ["Si", 0.7471, 0.9982, 0.3367], ["Si", 0.4969, 0.7512, 0.3406], ["Si", 0.7484, 0.5002, 0.3375], ["Si", 0.125, 0.125, 0.2949], ["Si", 0.375, 0.375, 0.2949], ["Si", 0.125, 0.625, 0.2949], ["Si", 0.375, 0.875, 0.2949], ["Si", 0.625, 0.125, 0.2949], ["Si", 0.875, 0.375, 0.2949], ["Si", 0.625, 0.625, 0.2949], ["Si", 0.875, 0.875, 0.2949], ["Si", 0.0, 0.0, 0.2528], ["Si", 0.25, 0.25, 0.2528], ["Si", 0.0, 0.5, 0.2528], ["Si", 0.25, 0.75, 0.2528], ["Si", 0.5, 0.0, 0.2528], ["Si", 0.75, 0.25, 0.2528], ["Si", 0.5, 0.5, 0.2528], ["Si", 0.75, 0.75, 0.2528], ["Si", 0.125, 0.375, 0.2106], ["Si", 0.375, 0.125, 0.2106], ["Si", 0.125, 0.875, 0.2106], ["Si", 0.375, 0.625, 0.2106], ["Si", 0.625, 0.375, 0.2106], ["Si", 0.875, 0.125, 0.2106], ["Si", 0.625, 0.875, 0.2106], ["Si", 0.875, 0.625, 0.2106], ["Si", 0.0, 0.25, 0.1685], ["Si", 0.25, 0.0, 0.1685], ["Si", 0.0, 0.75, 0.1685], ["Si", 0.25, 0.5, 0.1685], ["Si", 0.5, 0.25, 0.1685], ["Si", 0.75, 0.0, 0.1685], ["Si", 0.5, 0.75, 0.1685], ["Si", 0.75, 0.5, 0.1685], ["Si", 0.125, 0.125, 0.1264], ["Si", 0.375, 0.375, 0.1264], ["Si", 0.125, 0.625, 0.1264], ["Si", 0.375, 0.875, 0.1264], ["Si", 0.625, 0.125, 0.1264], ["Si", 0.875, 0.375, 0.1264], ["Si", 0.625, 0.625, 0.1264], ["Si", 0.875, 0.875, 0.1264], ["Si", 0.0025, 0.9995, 0.0841], ["Si", 0.2502, 0.2467, 0.083], ["Si", 0.0032, 0.4994, 0.0838], ["Si", 0.2502, 0.7481, 0.0839], ["Si", 0.5, 0.0037, 0.0835], ["Si", 0.7479, 0.2481, 0.0856], ["Si", 0.5006, 0.5043, 0.0853], ["Si", 0.7486, 0.7482, 0.0839], ["Si", 0.1256, 0.3721, 0.0407], ["Si", 0.3768, 0.1252, 0.039], ["Si", 0.1275, 0.8738, 0.0418], ["Si", 0.3804, 0.6275, 0.0417], ["Si", 0.6251, 0.3771, 0.0455], ["Si", 0.8707, 0.123, 0.0438], ["Si", 0.6226, 0.8746, 0.0422], ["Si", 0.8782, 0.6256, 0.0423], ["Si", 0.9715, 0.2658, 0.0022], ["Si", 0.2668, 0.9789, 0.9983], ["Si", 0.9812, 0.7705, 0.9998], ["Si", 0.2722, 0.4847, 0.0016], ["Si", 0.4823, 0.2831, 0.0015], ["Si", 0.771, 0.975, 0.0021], ["Si", 0.4802, 0.7755, 0.9979], ["Si", 0.7687, 0.4789, 0.0039], ["O", 0.8508, 0.2308, 0.5322], ["In", 0.1757, 0.8997, 0.7815], ["Ta", 0.7118, 0.6863, 0.7609], ["O", 0.8566, 0.9406, 0.728], ["O", 0.6371, 0.7798, 0.7215], ["O", 0.254, 0.0607, 0.7519], ["O", 0.0547, 0.7223, 0.5813], ["O", 0.4148, 0.8541, 0.6888], ["O", 0.7134, 0.7072, 0.4625], ["O", 0.4782, 0.8733, 0.8671], ["O", 0.0298, 0.1618, 0.7293], ["O", 0.0906, 0.4496, 0.9052], ["O", 0.1699, 0.2346, 0.7992], ["O", 0.9664, 0.4794, 0.4678], ["O", 0.4605, 0.0939, 0.7052], ["O", 0.0179, 0.8764, 0.8154], ["O", 0.8725, 0.3775, 0.9867], ["O", 0.8802, 0.8583, 0.4317], ["In", 0.9235, 0.3293, 0.9124], ["O", 0.7972, 0.299, 0.4571], ["In", 0.2022, 0.994, 0.4825], ["O", 0.1449, 0.4264, 0.7426], ["O", 0.1444, 0.4484, 0.6093], ["O", 0.5866, 0.7615, 0.8027], ["Ta", 0.2374, 0.5763, 0.771], ["O", 0.4581, 0.0347, 0.5602], ["In", 0.9703, 0.8072, 0.6983], ["Ta", 0.117, 0.6172, 0.9154], ["In", 0.0838, 0.0671, 0.9105], ["O", 0.2995, 0.6573, 0.6402], ["O", 0.4317, 0.1206, 0.6277], ["O", 0.6524, 0.9903, 0.6458], ["O", 0.8608, 0.6673, 0.7294], ["Ta", 0.5983, 0.085, 0.6031], ["In", 0.172, 0.3416, 0.8519], ["O", 0.5975, 0.2674, 0.7848], ["O", 0.5968, 0.3659, 0.6989], ["Ta", 0.8767, 0.1017, 0.7456], ["O", 0.7589, 0.2045, 0.7234], ["O", 0.8582, 0.128, 0.8014], ["O", 0.805, 0.467, 0.6248], ["Ta", 0.1832, 0.247, 0.7445], ["O", 0.5579, 0.627, 0.6578], ["O", 0.8215, 0.4871, 0.892], ["O", 0.5679, 0.2499, 0.961], ["In", 0.4002, 0.7048, 0.8507], ["O", 0.3562, 0.292, 0.7402], ["O", 0.5575, 0.7456, 0.5465], ["Ta", 0.3736, 0.0578, 0.8718], ["O", 0.4632, 0.0587, 0.925], ["O", 0.2252, 0.2126, 0.6765], ["O", 0.2764, 0.4871, 0.8179], ["O", 0.7004, 0.5318, 0.9633], ["In", 0.6208, 0.4566, 0.639], ["O", 0.1423, 0.8656, 0.7185], ["In", 0.2731, 0.9885, 0.6908], ["O", 0.0313, 0.3854, 0.6772], ["O", 0.5512, 0.7318, 0.9557], ["Ta", 0.6542, 0.6403, 0.9188], ["O", 0.6931, 0.0229, 0.5588], ["Ta", 0.062, 0.8877, 0.5917], ["Ta", 0.8752, 0.5226, 0.8377], ["In", 0.4528, 0.1438, 0.7674], ["O", 0.4175, 0.0234, 0.8146], ["O", 0.5968, 0.0949, 0.8621], ["O", 0.54, 0.5998, 0.8789], ["Ta", 0.1209, 0.2963, 0.635], ["O", 0.665, 0.2416, 0.6111], ["O", 0.0371, 0.2196, 0.8764], ["Ta", 0.4122, 0.681, 0.6793], ["O", 0.7675, 0.7457, 0.8993], ["O", 0.0798, 0.634, 0.754], ["O", 0.279, 0.7356, 0.7987], ["O", 0.9863, 0.2077, 0.6186], ["In", 0.7257, 0.2213, 0.8336], ["O", 0.2294, 0.1711, 0.4651], ["In", 0.3392, 0.5251, 0.5828], ["O", 0.0012, 0.6248, 0.6688], ["Ta", 0.5926, 0.9242, 0.8225], ["O", 0.225, 0.9809, 0.8748], ["O", 0.9814, 0.8922, 0.6411], ["O", 0.8754, 0.8743, 0.9902], ["O", 0.2132, 0.5606, 0.9645], ["O", 0.2178, 0.9689, 0.6267], ["O", 0.1946, 0.0397, 0.9614], ["In", 0.8412, 0.301, 0.5936], ["O", 0.7192, 0.4752, 0.5184], ["In", 0.8452, 0.0471, 0.514], ["O", 0.9516, 0.9581, 0.5569], ["O", 0.1229, 0.6305, 0.4364], ["In", 0.9833, 0.5604, 0.606], ["O", 0.7132, 0.0266, 0.9583], ["O", 0.4404, 0.3993, 0.6322], ["O", 0.3703, 0.8726, 0.9868], ["In", 0.5616, 0.9119, 0.5218], ["O", 0.2482, 0.8212, 0.4653], ["O", 0.7578, 0.9144, 0.8391], ["Ta", 0.8583, 0.3943, 0.5044], ["O", 0.23, 0.2207, 0.5893], ["O", 0.9908, 0.6699, 0.8728], ["In", 0.4251, 0.2674, 0.6766], ["In", 0.5896, 0.9518, 0.7046], ["O", 0.4882, 0.5278, 0.4687], ["O", 0.3766, 0.3823, 0.9876], ["Ta", 0.9077, 0.8286, 0.8568], ["Ta", 0.6931, 0.3641, 0.7463], ["O", 0.2537, 0.6748, 0.89], ["O", 0.0046, 0.0226, 0.4699], ["O", 0.2042, 0.9755, 0.548], ["O", 0.6085, 0.1569, 0.4333], ["O", 0.0293, 0.7152, 0.9565], ["O", 0.3659, 0.3579, 0.4352], ["O", 0.6107, 0.0044, 0.7698], ["O", 0.8214, 0.6767, 0.8131], ["O", 0.639, 0.5352, 0.7571], ["O", 0.9572, 0.9302, 0.8983], ["O", 0.8581, 0.4278, 0.736], ["Ta", 0.9939, 0.5162, 0.7157], ["Ta", 0.303, 0.0699, 0.5874], ["O", 0.7714, 0.4011, 0.8125], ["O", 0.4678, 0.9787, 0.4698], ["O", 0.7016, 0.9791, 0.4768], ["O", 0.9945, 0.2045, 0.9574], ["O", 0.9416, 0.44, 0.5552], ["O", 0.0203, 0.4531, 0.8255], ["Ta", 0.6222, 0.1281, 0.9232], ["In", 0.6038, 0.6197, 0.5046], ["O", 0.753, 0.2312, 0.8988], ["O", 0.3243, 0.2196, 0.8706], ["O", 0.3573, 0.5929, 0.7288]]}, "structure_after_r2scan": {"lattice_angstrom": [[10.88, 0.0, 0.0], [0.0, 10.88, 0.0], [0.0, 0.0, 32.281]], "sites_fractional": [["Si", 0.9714, 0.973, 0.4223], ["Si", 0.2765, 0.2441, 0.4225], ["Si", 0.0279, 0.5208, 0.4214], ["Si", 0.2215, 0.7397, 0.4216], ["Si", 0.5943, 0.0063, 0.4436], ["Si", 0.7269, 0.2383, 0.4169], ["Si", 0.4624, 0.472, 0.4231], ["Si", 0.7705, 0.7588, 0.4204], ["Si", 0.1301, 0.3651, 0.3811], ["Si", 0.3771, 0.1222, 0.3743], ["Si", 0.1193, 0.8777, 0.3784], ["Si", 0.368, 0.6257, 0.3825], ["Si", 0.6174, 0.3833, 0.3794], ["Si", 0.8705, 0.1211, 0.3801], ["Si", 0.6235, 0.8801, 0.3819], ["Si", 0.8781, 0.6185, 0.378], ["Si", 0.9988, 0.2473, 0.3385], ["Si", 0.2483, 0.9967, 0.3364], ["Si", 0.998, 0.7494, 0.3363], ["Si", 0.2491, 0.4986, 0.3381], ["Si", 0.503, 0.2517, 0.3364], ["Si", 0.748, 0.9979, 0.3372], ["Si", 0.497, 0.7495, 0.34], ["Si", 0.7482, 0.4989, 0.3369], ["Si", 0.125, 0.125, 0.2949], ["Si", 0.375, 0.375, 0.2949], ["Si", 0.125, 0.625, 0.2949], ["Si", 0.375, 0.875, 0.2949], ["Si", 0.625, 0.125, 0.2949], ["Si", 0.875, 0.375, 0.2949], ["Si", 0.625, 0.625, 0.2949], ["Si", 0.875, 0.875, 0.2949], ["Si", 0.0, 0.0, 0.2528], ["Si", 0.25, 0.25, 0.2528], ["Si", 0.0, 0.5, 0.2528], ["Si", 0.25, 0.75, 0.2528], ["Si", 0.5, 0.0, 0.2528], ["Si", 0.75, 0.25, 0.2528], ["Si", 0.5, 0.5, 0.2528], ["Si", 0.75, 0.75, 0.2528], ["Si", 0.125, 0.375, 0.2106], ["Si", 0.375, 0.125, 0.2106], ["Si", 0.125, 0.875, 0.2106], ["Si", 0.375, 0.625, 0.2106], ["Si", 0.625, 0.375, 0.2106], ["Si", 0.875, 0.125, 0.2106], ["Si", 0.625, 0.875, 0.2106], ["Si", 0.875, 0.625, 0.2106], ["Si", 0.0, 0.25, 0.1685], ["Si", 0.25, 0.0, 0.1685], ["Si", 0.0, 0.75, 0.1685], ["Si", 0.25, 0.5, 0.1685], ["Si", 0.5, 0.25, 0.1685], ["Si", 0.75, 0.0, 0.1685], ["Si", 0.5, 0.75, 0.1685], ["Si", 0.75, 0.5, 0.1685], ["Si", 0.125, 0.125, 0.1264], ["Si", 0.375, 0.375, 0.1264], ["Si", 0.125, 0.625, 0.1264], ["Si", 0.375, 0.875, 0.1264], ["Si", 0.625, 0.125, 0.1264], ["Si", 0.875, 0.375, 0.1264], ["Si", 0.625, 0.625, 0.1264], ["Si", 0.875, 0.875, 0.1264], ["Si", 0.0029, 0.9997, 0.0837], ["Si", 0.25, 0.2473, 0.0828], ["Si", 0.002, 0.5, 0.0838], ["Si", 0.2489, 0.7508, 0.0832], ["Si", 0.4978, 0.0057, 0.0834], ["Si", 0.7478, 0.2487, 0.0852], ["Si", 0.501, 0.5046, 0.0851], ["Si", 0.7486, 0.7479, 0.0842], ["Si", 0.1259, 0.3746, 0.0408], ["Si", 0.3747, 0.1266, 0.0374], ["Si", 0.1274, 0.8775, 0.0394], ["Si", 0.3804, 0.6288, 0.0418], ["Si", 0.6261, 0.3786, 0.0444], ["Si", 0.8719, 0.1244, 0.0433], ["Si", 0.6232, 0.8767, 0.0434], ["Si", 0.8762, 0.625, 0.0417], ["Si", 0.976, 0.266, 0.0019], ["Si", 0.2694, 0.9801, 0.9947], ["Si", 0.9774, 0.7718, 0.0004], ["Si", 0.2725, 0.4866, 0.0018], ["Si", 0.4805, 0.2867, 0.0014], ["Si", 0.7704, 0.9758, 0.0028], ["Si", 0.4819, 0.7785, 0.9999], ["Si", 0.7704, 0.4776, 0.002], ["O", 0.8664, 0.2207, 0.5306], ["In", 0.1872, 0.9388, 0.7926], ["Ta", 0.7199, 0.6933, 0.7591], ["O", 0.8531, 0.9373, 0.7332], ["O", 0.6296, 0.7762, 0.7187], ["O", 0.268, 0.0876, 0.7548], ["O", 0.0634, 0.7147, 0.584], ["O", 0.4279, 0.8701, 0.6868], ["O", 0.7157, 0.7054, 0.462], ["O", 0.4765, 0.878, 0.864], ["O", 0.0385, 0.15, 0.7373], ["O", 0.0978, 0.4597, 0.9016], ["O", 0.1755, 0.268, 0.7955], ["O", 0.9715, 0.472, 0.465], ["O", 0.4793, 0.1033, 0.7068], ["O", 0.0102, 0.8873, 0.8133], ["O", 0.8754, 0.3758, 0.9845], ["O", 0.8817, 0.8555, 0.4297], ["In", 0.9314, 0.33, 0.9131], ["O", 0.7997, 0.2915, 0.4565], ["In", 0.2161, 0.9915, 0.4808], ["O", 0.1719, 0.4559, 0.7462], ["O", 0.148, 0.4349, 0.614], ["O", 0.5994, 0.7726, 0.7995], ["Ta", 0.249, 0.6048, 0.7733], ["O", 0.4716, 0.0096, 0.5648], ["In", 0.9902, 0.8143, 0.7104], ["Ta", 0.1192, 0.6254, 0.917], ["In", 0.0917, 0.0744, 0.9067], ["O", 0.32, 0.6605, 0.6488], ["O", 0.4446, 0.1235, 0.6262], ["O", 0.6681, 0.9935, 0.6478], ["O", 0.8689, 0.6721, 0.7275], ["Ta", 0.6102, 0.0784, 0.6035], ["In", 0.1806, 0.3594, 0.8506], ["O", 0.6032, 0.2815, 0.7849], ["O", 0.6167, 0.3654, 0.6977], ["Ta", 0.8838, 0.0971, 0.7532], ["O", 0.7774, 0.2066, 0.7281], ["O", 0.8598, 0.133, 0.8079], ["O", 0.8149, 0.4629, 0.6216], ["Ta", 0.184, 0.2665, 0.7401], ["O", 0.573, 0.6296, 0.6566], ["O", 0.837, 0.481, 0.8893], ["O", 0.5645, 0.2557, 0.9599], ["In", 0.3937, 0.7051, 0.8532], ["O", 0.3587, 0.3066, 0.7346], ["O", 0.5645, 0.7325, 0.5459], ["Ta", 0.3819, 0.0692, 0.8693], ["O", 0.464, 0.0614, 0.9229], ["O", 0.2369, 0.1875, 0.6761], ["O", 0.2934, 0.5233, 0.8223], ["O", 0.7042, 0.5285, 0.9601], ["In", 0.6347, 0.4589, 0.6394], ["O", 0.1551, 0.8903, 0.7273], ["In", 0.2848, 0.9975, 0.6959], ["O", 0.0748, 0.3581, 0.6904], ["O", 0.5551, 0.7384, 0.9573], ["Ta", 0.6519, 0.6469, 0.9199], ["O", 0.705, 0.0113, 0.5591], ["Ta", 0.0673, 0.8768, 0.5993], ["Ta", 0.8901, 0.5329, 0.837], ["In", 0.4565, 0.1646, 0.7672], ["O", 0.4311, 0.0356, 0.8127], ["O", 0.5943, 0.1072, 0.8623], ["O", 0.5391, 0.6055, 0.8796], ["Ta", 0.1296, 0.2812, 0.6371], ["O", 0.6726, 0.2384, 0.6071], ["O", 0.0478, 0.2301, 0.8743], ["Ta", 0.4411, 0.6954, 0.6845], ["O", 0.7697, 0.7436, 0.8982], ["O", 0.0909, 0.6586, 0.7501], ["O", 0.278, 0.763, 0.8014], ["O", 0.9834, 0.2089, 0.6242], ["In", 0.7256, 0.2378, 0.8357], ["O", 0.2282, 0.1696, 0.4621], ["In", 0.3565, 0.5406, 0.5916], ["O", 0.0197, 0.597, 0.6679], ["Ta", 0.5982, 0.9306, 0.8223], ["O", 0.2245, 0.9995, 0.8595], ["O", 0.988, 0.8722, 0.6485], ["O", 0.8719, 0.8742, 0.9888], ["O", 0.2139, 0.5616, 0.9638], ["O", 0.2251, 0.9517, 0.6265], ["O", 0.214, 0.0287, 0.952], ["In", 0.8487, 0.2953, 0.591], ["O", 0.7308, 0.4648, 0.5179], ["In", 0.8587, 0.0335, 0.5161], ["O", 0.9682, 0.9587, 0.5628], ["O", 0.1246, 0.6288, 0.4338], ["In", 0.9914, 0.5491, 0.6046], ["O", 0.7114, 0.0285, 0.959], ["O", 0.4549, 0.4012, 0.6311], ["O", 0.3737, 0.8731, 0.9859], ["In", 0.5722, 0.9015, 0.5223], ["O", 0.2555, 0.8184, 0.4624], ["O", 0.7589, 0.921, 0.8429], ["Ta", 0.8693, 0.3844, 0.5028], ["O", 0.2291, 0.2038, 0.5918], ["O", 0.994, 0.6749, 0.8712], ["In", 0.4388, 0.2672, 0.6749], ["In", 0.6081, 0.9608, 0.7073], ["O", 0.4957, 0.5229, 0.4675], ["O", 0.3755, 0.3848, 0.9859], ["Ta", 0.9102, 0.8342, 0.8568], ["Ta", 0.71, 0.3685, 0.7462], ["O", 0.2492, 0.7034, 0.894], ["O", 0.0109, 0.0129, 0.47], ["O", 0.228, 0.9792, 0.5445], ["O", 0.6105, 0.1501, 0.4307], ["O", 0.022, 0.7146, 0.9565], ["O", 0.3685, 0.3571, 0.4328], ["O", 0.6276, 0.0138, 0.7706], ["O", 0.8268, 0.682, 0.8115], ["O", 0.6532, 0.5411, 0.7549], ["O", 0.9684, 0.9337, 0.8976], ["O", 0.8718, 0.4326, 0.7325], ["Ta", 0.0154, 0.5201, 0.7181], ["Ta", 0.3116, 0.0552, 0.5889], ["O", 0.7871, 0.4079, 0.8098], ["O", 0.4734, 0.9754, 0.4709], ["O", 0.7083, 0.9767, 0.4767], ["O", 0.0096, 0.207, 0.957], ["O", 0.9564, 0.4303, 0.5531], ["O", 0.0353, 0.4743, 0.8188], ["Ta", 0.6237, 0.1332, 0.9244], ["In", 0.6142, 0.608, 0.5041], ["O", 0.757, 0.2332, 0.9002], ["O", 0.3332, 0.2306, 0.8677], ["O", 0.3802, 0.6203, 0.7357]]}, "definitions": "The barrier for holes is the channel's valence edge less the insulator's, and that for electrons is the insulator's conduction edge less the channel's. By our own rule, the glass's valence edge passes over one filled level for every 20 anions, which in oxides usually puts it 0.2 to 0.7 eV under the highest, and with nitrogen can put it further. Its conduction edge passes over up to as many empty levels that are spread over fewer than ten atoms.", "run_times": ["r²SCAN and HSE06 on the channel's crystal in our DFT code (8 atoms): 26 s on 16 vCPUs (Intel Xeon).", "melt, quench and vibrations of the glass with PET-MAD, 6 runs (108 atoms): 1,815 to 2,124 s each on 4 vCPUs (AMD EPYC).", "r²SCAN relaxation of the glass in our DFT code, 6 runs (108 atoms): 241 to 476 s each on 16 vCPUs (AMD EPYC).", "levels of the glass in our DFT code, once with HSE06 and twice with dielectric-dependent PBE0, 6 runs (108 atoms): 308 to 527 s each on 16 vCPUs (AMD EPYC, Intel Xeon).", "melt and quench of the insulator on the channel with PET-MAD, 10 runs (218 atoms): 458 to 1,276 s each on 16 vCPUs (AMD EPYC, Intel Xeon).", "r²SCAN relaxation of the stack in our DFT code, 10 runs (218 atoms): 118 to 453 s each on 16 vCPUs (AMD EPYC, Intel Xeon)."]}